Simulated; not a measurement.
{"formula": "RbFeS2", "space_group": "Immm", "property": "band gap", "method": {"name": "HSE06, without phonons or spin–orbit coupling", "program": "dft", "known_error": "In our tests on 44 magnetic insulators of 3d metals, HSE06 missed the measured gap, mostly an edge of absorption, by 0.7 eV on average, and was usually too wide."}, "notes": ["HSE06's band edges were sought on its k-mesh, at points where the ground state's bands lie at or near their edges, and where its own levels pointed to a narrower gap. So a place that symmetry doesn't fix is usually taken from those bands, and is only rough.", "HSE06 can open a false gap in a magnetic chalcogenide, pnictide or intermetallic compound of V, Cr, Fe, Co or Ni that is really a metal, or make a real gap far too wide: in one of our tests three times the measured one.", "Coordinates of k are in the reciprocal axes of the conventional cell.", "The remaining notes are on the crystal's structure and ground state.", "A real form can lie above another if it is made at high pressure or temperature. DFT can also misrank two forms, as r²SCAN puts rutile above anatase, and hcp Co above bcc.", "r²SCAN+rVV10 can choose the wrong magnetic order, or give one to a crystal that really has none."], "values": {"band_gap_eV": 2.42, "gap_type": "indirect", "valence_top_at": "zone-boundary point k = (0.5, 0, 0.5)", "conduction_bottom_at": "zone-boundary point k = (0, 0, 1)", "least_direct_gap_eV": 2.6, "least_direct_gap_at": "near k = (0.43, 0, 0)"}, "structure": {"cell": {"a": 5.386, "b": 6.854, "c": 11.232}, "sites": [["Rb", "4i", 0, 0, 0.3282], ["Fe", "4e", 0.2492, 0, 0], ["S", "4g", 0, 0.257, 0], ["S", "4j", 0.5, 0, 0.1583]], "relaxed_in": "r²SCAN+rVV10", "starting_structure": "a calculated one from the Materials Project"}, "ground_state": {"method": "r²SCAN+rVV10", "program": "dft", "energy_above_hull_meV_per_atom": 8, "band_gap_eV": 1.29, "magnetic_order": "antiferromagnetic"}, "notes_on_the_results": {"notes": ["The remaining notes are on the crystal's structure and ground state.", "The crystal lies 8 meV per atom above another structure of this formula, one from the Materials Project in space group C2/c."]}, "run_times": {"this_property": ["HSE06 single point with band energies (8 atoms, 32 k-points, bands at 6 k-points, spin-polarised): 38 s on 16 vCPUs (AMD EPYC)."]}}